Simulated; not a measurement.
{"formula": "Zr3Fe4Ge2", "space_group": "P-62m", "property": "altermagnetism and spin splitting", "method": {"name": "r²SCAN", "program": "dft", "known_error": "Its classing of a given order agreed with a second analysis for all 137 antiferromagnets in our tests, so it is as sure as the calculated order and structure."}, "notes": ["The remaining notes are on the crystal's structure and ground state.", "r²SCAN puts the magnetic metals Cr, Fe and Co too low in energy beside many of their compounds, so one that has been made can seem unstable, most of all where that element is among its competing phases.", "r²SCAN can give a metal moments that are too large, or that the real one lacks, and can choose the wrong order."], "structure": {"cell": {"a": 6.782, "c": 3.639}, "sites": [["Zr", "3f", 0.407, 0, 0], ["Fe", "1a", 0, 0, 0], ["Fe", "3g", 0.7571, 0, 0.5], ["Ge", "2d", "1/3", "2/3", 0.5]], "relaxed_in": "r²SCAN", "starting_structure": "a calculated one from the Alexandria database"}, "values": {"is_altermagnet": false, "largest_spin_moment_within_a_sphere_μB": 2.73}, "ground_state": {"method": "r²SCAN", "program": "dft", "energy_above_hull_meV_per_atom": 65, "magnetic_order": "antiferromagnetic"}, "notes_on_the_results": {"notes": ["In the calculated order, spins are parallel out to 3.64 Å, and opposed in 2/3 of the Fe2–Fe2 pairs at 4.54 Å and in none at 4.62 Å. An element's sites are numbered as they come in the structure. The real crystal's pattern can be another.", "It isn't an altermagnet, since a translation takes one spin's atoms to the other's, which makes the two spins' bands the same at every k-point. None of the orders that were searched is one."]}}